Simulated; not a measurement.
{"formula": "AlNbO4", "space_group": "C2/m", "property": "point defect", "of": {"defect": "O vacancy", "site": ["O", "4i", 0.1409, 0, 0.0265]}, "method": {"name": "r²SCAN supercell at one k-point, searched from several starting structures in PBEsol, relaxed in VASP, given its energies by single points in our DFT code, corrected for its size, and set against HSE06's band edges", "program": "VASP 6.6.1 for the supercells' structures, with our DFT code for their energies, our DFT code for the band edges and the permittivity, our DFT code for the search for higher spins, and pydefect 0.10.1 for the correction", "known_error": "Seven anion vacancies' levels were 0.6 eV from measured ones on average; formation energies were 0.5 eV off for Schottky and Frenkel pairs, nearly all in halides, and a like calculation of neutral oxygen vacancies was 0.8 eV off. All those tests but the oxygen vacancies' had VASP's energies for the supercells, and not our DFT code's. For those energies the cells weren't relaxed again in our DFT code, which would usually change the energies only slightly. A capture's relaxation and emission peak are more sensitive to that."}, "notes": ["The remaining notes are on the crystal's structure and ground state.", "In a wide-gap oxide of Ti, V, Nb, Ta, Mo or W, the gap in r²SCAN is typically 0 to 15% below the measured edge of absorption, by our tests."], "caution": "Some of these results are doubtful; see the notes after them.", "values": {"host_band_gap_eV": 5.12, "stable_charges": null, "transition_levels": [{"charges": "+2/+1", "above_valence_band_eV": null, "below_conduction_band_eV": null}, {"charges": "+1/0", "above_valence_band_eV": null, "below_conduction_band_eV": null}, {"charges": "0/-1", "above_valence_band_eV": null, "below_conduction_band_eV": null}], "formation_energy_with_fermi_level_at_valence_band_top_eV": {"+2": -5.27, "+1": -1.22, "0": null, "-1": 7.8}, "formation_energy_with_fermi_level_in_mid_gap_eV": -0.16, "growth_for_these_energies": {"favours_the_defect": "most", "chemical_potentials_from_elements_at_0_K_eV": {"O": -3.79}, "in_equilibrium_with": ["solid Al₂O₃ from the Materials Project", "solid NbO₂ from the Materials Project"]}, "opposite_growth": {"chemical_potentials_from_elements_at_0_K_eV": {"O": -1.1}, "in_equilibrium_with": ["O₂ gas at 1000 K and 1 bar"], "adds_to_formation_energy_eV": 2.69}, "unpaired_electrons": {"+2": 0, "+1": 1, "0": null, "-1": 1}, "capture_of_a_carrier": {"charge_before": 1, "captures": "hole", "zero_phonon_line_eV": 4.05, "relaxation_energy_eV": 1.53, "mean_phonon_energy_meV": 54, "huang_rhys_factor": 28.1, "classical_barrier_to_nonradiative_capture_eV": 1.04, "emission_peak_if_radiative_eV": 2.52, "emission_width_at_300_K_eV": 0.77}}, "structure": {"cell": {"a": 12.135, "b": 3.766, "c": 6.482, "beta": 107.77}, "sites": [["Al", "4i", 0.2021, 0, 0.3235], ["Nb", "4i", 0.1047, 0, 0.7369], ["O", "4i", 0.0572, 0, 0.3624], ["O", "4i", 0.1409, 0, 0.0265], ["O", "4i", 0.2631, 0, 0.6418], ["O", "4i", 0.3575, 0, 0.2964]], "relaxed_in": "r²SCAN", "starting_structure": "a calculated one from the Materials Project"}, "ground_state": {"method": "r²SCAN", "program": "our DFT code", "energy_above_hull_meV_per_atom": 0, "magnetic_order": "none"}, "notes_on_the_results": {"notes": ["Charges from +2 to −2 were calculated, in a supercell of 96 atoms whose images lie 9.9 Å apart. There, at one mean-value k-point, away from Γ, VASP relaxed 14 defect structures with PBEsol, and then, with r²SCAN, the best at each charge that the defect held. A relaxation stops, often at its first step in the second functional, once it is predicted to gain under 4 meV more in the first or 8 meV in the second, and that gain is counted. One that runs out of steps may have up to 50 meV left. The size correction (after Kumagai and Oba) uses a static permittivity of 9.6 to 15.5 by axis. Of three sites it is on the one that is lowest at a charge of +2, by 0.13 and 0.97 eV in PBEsol. Its other charges were started only there, and on another site its levels may differ. Of the four sites that O has, only three were calculated.", "Aligned by the mean electrostatic potential, HSE06's valence-band top lies 0.76 eV below r²SCAN's, and its conduction-band bottom 0.36 eV above r²SCAN's, whose gap is 4.00 eV with the supercell's settings. Unless it is said below, a deep level stays put while those edges move, so its depth changes by that edge's shift.", "The formation energies and levels are from single points in our DFT code with r²SCAN, at the same k-point, on the structures that VASP relaxed: the perfect cell's and the defect's at charges of +2, +1, 0, −1 and −2. The elements' energies are our DFT code's too, as the chemical potentials are. The structures, the spins, the orbitals that decide which states count and the relaxation that follows a capture are VASP's. So are r²SCAN's own gap and band edges above, and the energy by which the perfect crystal traps a carrier, which therefore compares only roughly with the energies here.", "At a charge of +2, its nearest Nb (at first 1.79 Å away) moves about 0.4 Å outwards, and its nearest Al (at first 1.84 Å away) moves about 0.25 Å outwards. At a charge of +1, with one unpaired electron and 72% of the atoms' spin on one Nb, its nearest Nb (at first 1.79 Å away) moves about 0.05 Å outwards, and its nearest Al (at first 1.84 Å away) moves about 0.15 Å outwards. At a charge of 0, its nearest Nb (at first 1.79 Å away) moves about 0.2 Å inwards, and its nearest Al (at first 1.84 Å away) moves about 0.2 Å inwards. At a charge of −1, with one unpaired electron and 53% of the atoms' spin on one Nb, its nearest Nb (at first 1.79 Å away) moves about 0.2 Å inwards, and its nearest Al (at first 1.84 Å away) moves about 0.3 Å inwards.", "Where a closed shell's last filled and first empty orbitals lay close in energy and were at least partly localised, our DFT code relaxed it in r²SCAN both without spin and as a triplet. For the charge of −2, where they lay 0.02 eV apart, the triplet puts an electron into the conduction band, and so isn't counted as a state of the defect; its total energy is 0.26 eV lower than the closed shell's. With the true, wider gap the defect might hold such a triplet, so the spin at −2 is unsure in r²SCAN. No state with opposed spins and no net moment was sought.", "For the charge of −2 the higher spin is passed over only for how its spread carriers are counted. With the true, wider gap the defect might hold them otherwise than in r²SCAN, and that spin might then be the lower. So the energy at a charge of −2 turns on that, and isn't settled. That leaves the list of stable charges unsettled.", "At a charge of +1 the defect can capture a hole from the valence-band top, which frees 4.05 eV. The atoms then move, by 3.9 amu^½ Å in mass-weighted distance, and give 1.53 eV to phonons, so the emission peaks at 2.52 eV. Of that relaxation, 0.38 eV is the correction for the cell's size, mostly for the ions' polarisation beyond it. The motion and its forces are only those within the cell. By the forces that set off that motion, the phonons' mean energy is 54 meV, and so the Huang–Rhys factor is 28. That makes the band 0.68 eV wide at half its height in the cold, and 0.77 eV at 300 K. The two states' parabolas cross 1.0 eV up, which is the classical barrier to capture without light. Any error in HSE06's gap passes into these energies. Stiff modes rule the phonons' mean energy, so the Huang–Rhys factor is a lower bound. The hole is taken from its band's edge, though by this method it first traps itself in this crystal, by 0.56 eV, which would lower the zero-phonon line by as much. In our tests in GaN, this method's emission peaks were 0.15 to 0.9 eV too low.", "This method gives each carrier all of its band edge's move from r²SCAN to HSE06, or none of it, though a carrier may really take a part. Carriers in a wide orbital are given all of it, which raises the calculated state by 0.7 eV at a charge of −2, and may be too much. So the energy at a charge of −2 turns on that, and isn't settled.", "A separate search, for the crystal's neutral vacancies, which our DFT code relaxed from a learned potential's guesses, found this defect lower at a charge of 0, though perhaps on another site. So a stable charge or a level may be missing or wrong here.", "These numbers aren't settled, and are only for information. With the Fermi level at the valence-band top, the formation energy came out at 13.63 eV at a charge of −2.", "O₂ is taken as no richer than at 1000 K and 1 bar, and all else is at 0 K. With the Fermi level near enough to the valence-band top its energy is below zero, so it would form until it had pushed the Fermi level back.", "By this method, the last electron at a charge of −1 is bound hardly more deeply, if at all, than one that traps itself in the perfect crystal, which gains 0.38 eV with its self-interaction avoided. So it may belong or pass to the host, and that charge may not be stable. In such a compound of Nb, HSE06's gap may be too wide as well as too narrow, and the levels' depths err with it. The edges' error also passes into the formation energies of charged states, and of those with a shallow or localised carrier.", "At some charges this defect may have a lower structure than the one that is described here, on this site or another. So the values that this is likeliest to change aren't given, and the others are for the structures that were found."]}, "run_times": {"this_property": ["Our DFT code, r²SCAN single point, 7 runs: from 6 s (12 atoms, 72 k-points) to 1.7 min (95 atoms, 1 k-point, spin-polarised, charged cell) on 4 vCPUs, summing to 5.8 min.", "Our DFT code, HSE06 single point with band energies (12 atoms, 36 k-points, bands at 6 k-points): 28 s on 16 vCPUs (AMD EPYC).", "Our DFT code, r²SCAN single point with band energies (12 atoms, 128 k-points, bands at 4 k-points): 8 s on 4 vCPUs (AMD EPYC).", "Our DFT code, r²SCAN DFPT Γ-point phonons, permittivity and Born charges with their ground state (12 atoms, 72 k-points, further k-points of its own for the field's response): 14 s on 16 vCPUs (AMD EPYC).", "pydefect, finite-size charge corrections, 18 runs: 2 to 3 s each on 4 vCPUs (AMD EPYC), summing to 43 s.", "Our DFT code, r²SCAN relaxation of a supercell's atoms, to compare its spins, 2 runs (95 atoms, 1 k-point, 4 steps): 4.2 min and 7.1 min (spin-polarised) on 4 vCPUs (Intel Xeon).", "Its runs, timed or not, include those on the perfect crystal, and any on an element, but not those behind its hull of competing phases."]}}